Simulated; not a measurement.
{"formula": "LiAc2InS5", "space_group": "Cmc2_1", "property": "relaxed structure and formation energy", "method": {"name": "r²SCAN", "program": "dft", "known_error": "On compounds other than oxides and halides in our tests, it missed measured formation enthalpies by 0.06 eV per atom and volumes by 1.6% on average."}, "notes": ["A learned potential took the relaxation's first steps, and DFT finished it. No distortion of lower symmetry was looked for, except any that an order of spins or orbitals brings, so the crystal may be unstable against one.", "The values with spin–orbit coupling rest on a further run, with no atom moved. All the others leave it out.", "The hull is built from a list of measured and predicted phases of these elements, in the same method. Most of those were relaxed by a learned potential and then loosely by DFT, which in a few left the potential's cell as it was.", "A label such as Ac1 counts that element's sites, in the structure's order.", "Our list of phases has no other structure of this formula, so none was compared.", "Actinium has no stable isotope, so this crystal is radioactive.", "The gap in r²SCAN is typically 20 to 30% too narrow, by our tests."], "structure": {"cell": {"a": 4.179, "b": 17.532, "c": 11.658}, "sites": [["Li", "4a", 0, 0.226, 0], ["In", "4a", 0, 0.4145, 0.4678], ["Ac", "4a", 0, 0.1192, 0.2947], ["Ac", "4a", 0, 0.1284, 0.6744], ["S", "4a", 0, 0.032, 0.0496], ["S", "4a", 0, 0.2995, 0.3377], ["S", "4a", 0, 0.3066, 0.6393], ["S", "4a", 0, 0.3588, 0.9884], ["S", "4a", 0, 0.4884, 0.2751]], "relaxed_in": "r²SCAN", "before_relaxation": {"source": "a calculated one from the Alexandria database", "space_group": "Cmc2_1", "cell": {"a": 4.174, "b": 17.56, "c": 11.705}, "sites": [["Li", "4a", 0, 0.2252, 0], ["In", "4a", 0, 0.4158, 0.4644], ["Ac", "4a", 0, 0.121, 0.2922], ["Ac", "4a", 0, 0.1281, 0.6718], ["S", "4a", 0, 0.033, 0.0525], ["S", "4a", 0, 0.3003, 0.3344], ["S", "4a", 0, 0.3051, 0.6379], ["S", "4a", 0, 0.3593, 0.9858], ["S", "4a", 0, 0.4894, 0.2721]]}}, "values": {"formation_energy_eV_per_atom": -1.906, "energy_above_hull_meV_per_atom": 7, "cohesive_energy_eV_per_atom": 4.77, "band_gap_eV": 1.89, "gap_is_direct": true, "least_direct_gap_eV": 1.89, "density_g_per_cm3": 5.72, "volume_Å3_per_atom": 23.73, "magnetic_order": "none", "formation_energy_with_spin_orbit_eV_per_atom": -1.902, "band_gap_with_spin_orbit_eV": 1.87, "least_direct_gap_with_spin_orbit_eV": 1.87, "dimensions_of_bonding": 3, "is_polar": true, "nearest_neighbours_Å": {"Li–S": 2.33, "In–S": 2.48, "Ac–S": 3.02}, "neighbours": {"Li": "5 S (1 at 2.33, 2 at 2.71 and 2 at 2.85 Å) [LiS₅ square pyramid]", "In": "5 S at 2.48 to 2.75 Å [InS₅ trigonal bipyramid]", "Ac1": "9 S (8 at 3.06 to 3.24 and 1 at 3.98 Å) and 1 Li at 3.91 Å", "Ac2": "8 S at 3.02 to 3.17 Å", "S1": "2 In at 2.48 Å (115° apart) and 3 Ac (1 at 3.17, 1 at 3.24 and 1 at 3.98 Å)", "S2 and S3": "1 In at 2.52 to 2.75 Å, 2 Li at 2.71 to 2.85 Å and 3 Ac at 3.06 to 3.20 Å", "S4": "1 Li at 2.33 Å and 4 Ac (2 at 3.02 and 2 at 3.10 Å)", "S5": "1 In at 2.59 Å and 4 Ac (2 at 3.11 and 2 at 3.15 Å)"}, "shortest_distances_of_other_pairs_Å": {"Li–In": 3.25, "Li–Ac": 3.88}, "lowest_mixture_of_other_formulas": [{"formula": "Ac2S3", "space_group": "Pnma", "share_of_atoms": 0.556, "formation_energy_eV_per_atom": -2.536, "structure_is_by_analogy": true}, {"formula": "LiInS2", "space_group": "Pna2_1", "share_of_atoms": 0.444, "formation_energy_eV_per_atom": -1.134, "structure_is_from": "the Materials Project"}], "energy_above_that_mixture_meV_per_atom": 7}, "notes_on_the_results": {"notes": ["Through its 5 S, Li shares edges with 2 Li, 2 In and 6 Ac, and corners with 4 Ac. Through its 5 S, In shares edges with 2 Li and 6 Ac, and corners with 2 In (In–S–In 115°) and 4 Ac. Through its 9 S, Ac1 shares faces with 4 Ac, edges with 3 Li, 4 In and 2 Ac, and corners with 2 Li, 1 In and 6 Ac. Through its 8 S, Ac2 shares faces with 4 Ac, edges with 3 Li, 2 In and 2 Ac, and corners with 2 Li, 3 In and 4 Ac.", "The formation energy is relative to bcc Li, tetragonal In, fcc Ac and orthorhombic S₈.", "No moments survive from a start with parallel spins.", "The band gap is direct, at Γ."]}, "run_times": {"relaxation_and_ground_state": ["The learned potential PET-MAD, first guess at the structure, which DFT may not use (18 atoms): 10 s on 4 vCPUs (Intel Xeon).", "r²SCAN single point, 3 runs (18 atoms): from 30 s (20 k-points) to 1.9 min (120 k-points) on 4 vCPUs (Intel Xeon), summing to 4.1 min.", "r²SCAN relaxation (18 atoms, 24 k-points, 9 steps): 4.8 min on 4 vCPUs (Intel Xeon).", "r²SCAN single point with band energies (18 atoms, 24 k-points, bands at 48 k-points): 53 s on 16 vCPUs (Intel Xeon).", "r²SCAN single point with band energies (18 atoms, 24 k-points, bands at 4 k-points): 45 s on 4 vCPUs (Intel Xeon).", "r²SCAN+SOC single point with band energies (18 atoms, 20 k-points, bands at 7 k-points): 85 s on 16 vCPUs (Intel Xeon).", "Together these used 76 vCPU-minutes."]}}